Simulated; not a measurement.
{"material": "PbZr₀.₅Ge₀.₅O₃/PbHf₀.₂₅Ti₀.₇₅O₃ on SrTiO₃(001)", "family": "junctions of perovskite oxides", "design": {"substrate": "SrTiO3", "face": "001", "first": "PbZr0.5Ge0.5O3", "second": "PbHf0.25Ti0.75O3"}, "junction": "PbZr₀.₅Ge₀.₅O₃/PbHf₀.₂₅Ti₀.₇₅O₃ on SrTiO₃(001)", "structure": "perovskite", "substrate": "SrTiO₃", "face": "(001)", "method": {"program": "dft", "version": "0.2.0 for most permittivities and relaxations of superlattices", "settings": "PAW at 520 eV. Each layer is relaxed in r²SCAN as a strained bulk crystal. Its band edges are those of a dielectric-dependent hybrid, which is PBE0 with its share of exact exchange set once to the inverse of the layer's electronic permittivity in r²SCAN. r²SCAN adds the shifts from a finer k-mesh and from spin–orbit coupling. The potentials at the atoms of an r²SCAN superlattice line up the two layers, whose middles are held while the interfaces relax, and the barriers are the mean of its two interfaces'."}, "check_against_measurements": {"summary": "The barrier for holes was compared with five measured junctions (Schafranek et al., 2011; Treske et al., 2015; Baniecki et al., 2017; Kim et al., 2019; Hoffmann et al., 2026), which are too few for a verdict. Two of the five are photoemission values that their authors think 0.3 and 0.4 eV too small, and two more junctions were left out since laboratories disagree. Its mean error was 0.58 eV in a value, more than the measured values' mean size of 0.34 eV, and 0.43 eV in a change between two junctions, which beats predicting no change (0.73 eV) only through one of the five. Two barriers calculated as 1.1 eV were measured as 0.16 and 0.30 eV, and one calculated as −0.54 eV as 0.15 eV. HSE06, which hadn't been chosen beforehand, did better on the same five, with 0.37 eV in a value and 0.16 eV in a change. The barrier for electrons did worse than predicting no change, with a mean error of 1.2 eV on six junctions, whose values were derived from valence offsets and gaps, or from tunnelling fits that their authors call underestimates (Kim et al., 2017 and 2019; Cho et al., 2021). Alloys and the gaps are unchecked.", "properties": {"barrier for holes": {"bar": "missed, with too few cases, an error in a change of 0.43 eV, against a bar of 0.35 and 0.73 for predicting no change, and an error in a value of 0.58 eV, against a bar of 0.17", "least_change_taken_as_resolved": "0.75 eV"}}, "failed": {"barrier for electrons": "an error in a change of 0.83 eV, against a bar of 0.13 and 0.27 for predicting no change"}}, "warnings": "An alloy is one small ordered cell, the interfaces are undoped, and the atoms don't vibrate. Whether a layer could be grown, or would relax its strain, separate or take another structure, is untested. Each bulk layer keeps a centre of inversion, so a ferroelectric is calculated unpolarised. The superlattice's free planes can polarise. In five junctions with a titanate, barring their moves in the plane changed the r²SCAN line-up by up to 0.05 eV. Relaxed in the DFT code's r²SCAN, eleven alloys' lattice constants lay from 0.1% below to 0.8% above the interpolated ones, so an alloy's strains can be out by that much. Two B cations in equal amounts are in rock-salt order, whose gap may be far from a random alloy's. The layers share an AO plane at one interface and a BO₂ plane at the other, and the barriers are the mean of the two. Those planes leave no charge even where the cations' valences differ, so any electron gas is left out.", "definitions": "The barrier for electrons is the second layer's conduction edge less the first's, and that for holes is the first's valence edge less the second's. Of the four methods, the last is the result, and the only one that the check against measurements speaks of. The substrate only sets the lattice in the plane. Strain is positive under tension, against a lattice that in an alloy is interpolated linearly between calculated ones.", "barriers_from_the_first_layer_into_the_second_eV": {"r²SCAN": {"electrons": -1.074, "holes": -0.044}, "HSE06": {"electrons": -0.749, "holes": -0.116}, "dielectric-dependent hybrid": {"electrons": -0.88, "holes": -0.203}, "that hybrid with spin–orbit coupling": {"electrons": -0.512, "holes": -0.209}}, "calculated_alignment": "straddling (type I)", "layers": [{"material": "PbZr₀.₅Ge₀.₅O₃", "is_an_ordered_model_of_an_alloy": true, "strains_along_the_cell_vectors_in_the_plane_percent": [-2.02, -2.02], "principal_strains_in_the_plane_percent": [-2.02, -2.02], "strain_along_the_growth_percent": 1.95, "mean_bonds_A": {"Zr–O": 2.08, "Ge–O": 1.896}, "mean_B_O_B_angles_degrees": {"in the plane": 166.9, "across the plane": 179.9}, "electronic_permittivity_r2scan": 5.95, "share_of_exact_exchange": 0.168, "orbitals_of_the_edges_r2scan": {"valence": {"O 2p": 0.743, "Pb 6s": 0.25}, "conduction": {"O 2s": 0.159, "O 2p": 0.039, "Zr 4s": 0.006, "Zr 4d": 0.017, "Pb 6p": 0.774}}, "gap_eV": {"r²SCAN": 2.894, "HSE06": 3.447, "dielectric-dependent hybrid": 3.555, "that hybrid with spin–orbit coupling": 3.168}, "structure_before_relaxing_A": {"symbols": ["O", "O", "O", "O", "O", "O", "O", "O", "O", "O", "O", "O", "Zr", "Ge", "Ge", "Zr", "Pb", "Pb", "Pb", "Pb"], "cell": [[5.524, 0.0, 0.0], [0.0, 5.524, 0.0], [0.0, 0.0, 8.072333]], "positions": [[1.2429, 1.5191, -0.201792], [4.0049, 1.2429, 0.201792], [1.5191, 4.2811, -0.201792], [4.2811, 4.0049, 0.201792], [0.276223, 0.0, 2.018083], [2.485777, 2.762, 2.018083], [1.5191, 1.2429, 4.237958], [4.2811, 1.5191, 3.834375], [1.2429, 4.0049, 4.237958], [4.0049, 4.2811, 3.834375], [-0.276223, 0.0, 6.05425], [3.038223, 2.762, 6.05425], [0.0, 0.0, 0.0], [2.762, 2.762, 0.0], [0.0, 0.0, 4.036167], [2.762, 2.762, 4.036167], [2.762, 0.0, 2.018083], [0.0, 2.762, 2.018083], [2.762, 0.0, 6.05425], [0.0, 2.762, 6.05425]]}, "structure_after_relaxing_A": {"symbols": ["O", "O", "O", "O", "O", "O", "O", "O", "O", "O", "O", "O", "Zr", "Ge", "Ge", "Zr", "Pb", "Pb", "Pb", "Pb"], "cell": [[5.524, 0.0, 0.0], [0.0, 5.524, 0.0], [0.001097, -0.000485, 8.129103]], "positions": [[1.292261, 1.606086, 8.128176], [3.917456, 1.291252, 0.00072], [1.607641, 4.232264, 8.128384], [4.232835, 3.917429, 0.000927], [0.001821, 4.1e-05, 2.116863], [2.760727, 2.761716, 1.947688], [1.471384, 1.155187, 4.065479], [4.369092, 1.470506, 4.063832], [1.156005, 4.053009, 4.065271], [4.053713, 4.368329, 4.063624], [5.523276, -0.000526, 6.01224], [2.76437, 2.761799, 6.181415], [0.0, -0.0, -0.0], [2.762, 2.762, 0.0], [0.000548, -0.000242, 4.064552], [2.762548, 2.761758, 4.064552], [2.762023, -0.000295, 2.032337], [0.000525, 2.762053, 2.032215], [2.763073, -0.00019, 6.096767], [0.000572, 2.761462, 6.096888]]}}, {"material": "PbHf₀.₂₅Ti₀.₇₅O₃", "is_an_ordered_model_of_an_alloy": true, "strains_along_the_cell_vectors_in_the_plane_percent": [-1.83, -1.83], "principal_strains_in_the_plane_percent": [-1.83, -1.83], "strain_along_the_growth_percent": 1.98, "mean_bonds_A": {"Hf–O": 2.063, "Ti–O": 1.968}, "mean_B_O_B_angles_degrees": {"in the plane": 165.6, "across the plane": 177.9}, "electronic_permittivity_r2scan": 7.11, "share_of_exact_exchange": 0.141, "orbitals_of_the_edges_r2scan": {"valence": {"O 2p": 0.738, "Pb 6s": 0.258}, "conduction": {"Ti 3d": 1.0}}, "gap_eV": {"r²SCAN": 1.776, "HSE06": 2.583, "dielectric-dependent hybrid": 2.471, "that hybrid with spin–orbit coupling": 2.447}, "structure_before_relaxing_A": {"symbols": ["O", "O", "O", "O", "O", "O", "O", "O", "O", "O", "O", "O", "Hf", "Ti", "Ti", "Ti", "Pb", "Pb", "Pb", "Pb"], "cell": [[5.524, 0.0, 0.0], [0.0, 5.524, 0.0], [0.0, 0.0, 8.04569]], "positions": [[1.2429, 1.5191, -0.201162], [4.0049, 1.2429, 0.201162], [1.5191, 4.2811, -0.201162], [4.2811, 4.0049, 0.201162], [0.276173, 0.0, 2.011423], [2.485827, 2.762, 2.011423], [1.2429, 1.5191, 4.224007], [4.0049, 1.2429, 3.821683], [1.5191, 4.2811, 4.224007], [4.2811, 4.0049, 3.821683], [-0.276173, 0.0, 6.034268], [3.038173, 2.762, 6.034268], [0.0, 0.0, 0.0], [2.762, 2.762, 0.0], [0.0, 0.0, 4.022845], [2.762, 2.762, 4.022845], [2.762, 0.0, 2.011423], [0.0, 2.762, 2.011423], [2.762, 0.0, 6.034268], [0.0, 2.762, 6.034268]]}, "structure_after_relaxing_A": {"symbols": ["O", "O", "O", "O", "O", "O", "O", "O", "O", "O", "O", "O", "Hf", "Ti", "Ti", "Ti", "Pb", "Pb", "Pb", "Pb"], "cell": [[5.524, 0.0, 0.0], [0.0, 5.524, 0.0], [0.000466, -0.008834, 8.114511]], "positions": [[1.152584, 1.687698, 8.099439], [3.827538, 1.152204, 0.02517], [1.696928, 4.362961, 8.089341], [4.371883, 3.827468, 0.015072], [0.033273, -0.013036, 2.085858], [2.726235, 2.772373, 2.04439], [1.457527, 1.301247, 4.070636], [4.218495, 1.452737, 4.030549], [1.305971, 4.062429, 4.083963], [4.066939, 4.213919, 4.043876], [5.491193, 0.004202, 6.028653], [2.798231, 2.742792, 6.070121], [-0.0, -0.0, 0.0], [2.762, 2.762, 0.0], [0.000233, -0.004417, 4.057256], [2.762233, 2.757583, 4.057256], [2.759068, -0.009246, 2.089598], [0.013864, 2.759696, 2.089193], [2.765398, 0.000412, 6.024913], [-0.013398, 2.755469, 6.025319]]}}], "superlattice": {"thicknesses_A": {"PbHf₀.₂₅Ti₀.₇₅O₃": 22.3, "PbZr₀.₅Ge₀.₅O₃": 26.4}, "atoms_held": [1, 3, 6, 8, 11, 14, 17, 20, 23, 26, 29, 31, 34, 36, 39, 42, 45, 48, 51, 53, 56, 59, 63, 66, 70, 73, 76, 79, 82, 85, 89, 92, 95, 98, 102, 105, 108, 111, 115, 118], "structure_before_relaxing_A": {"symbols": ["O", "O", "O", "O", "O", "O", "O", "O", "O", "O", "O", "O", "O", "O", "O", "O", "O", "O", "O", "O", "O", "O", "O", "O", "O", "O", "O", "O", "O", "O", "O", "O", "O", "Hf", "Hf", "Hf", "Ti", "Ti", "Ti", "Ti", "Ti", "Ti", "Ti", "Ti", "Pb", "Pb", "Pb", "Pb", "Pb", "Pb", "Pb", "Pb", "Pb", "Pb", "Pb", "O", "O", "O", "O", "O", "O", "O", "O", "O", "O", "O", "O", "O", "O", "O", "O", "O", "O", "O", "O", "O", "O", "O", "O", "O", "O", "O", "O", "O", "O", "O", "O", "O", "O", "O", "O", "O", "O", "O", "Zr", "Zr", "Zr", "Ge", "Ge", "Ge", "Ge", "Ge", "Ge", "Ge", "Zr", "Zr", "Zr", "Pb", "Pb", "Pb", "Pb", "Pb", "Pb", "Pb", "Pb", "Pb", "Pb", "Pb", "Pb", "Pb"], "cell": [[5.524, 0.0, 0.0], [0.0, 5.524, 0.0], [0.004847, -0.02587, 48.73449]], "positions": [[1.156965, 1.670662, 48.719418], [1.152584, 1.687698, 8.099439], [1.15305, 1.678864, 16.21395], [3.828004, 1.14337, 8.139681], [3.82847, 1.134536, 16.254192], [1.701309, 4.345925, 48.70932], [1.696928, 4.362961, 8.089341], [1.697394, 4.354127, 16.203852], [4.372349, 3.818634, 8.129583], [4.372815, 3.8098, 16.244094], [0.033273, 5.510964, 2.085858], [0.033739, 5.50213, 10.200369], [0.034205, 5.493296, 18.31488], [2.726235, 2.772373, 2.04439], [2.726701, 2.763539, 10.158901], [2.727167, 2.754705, 18.273412], [1.457527, 1.301247, 4.070636], [1.457993, 1.292413, 12.185147], [1.458459, 1.283579, 20.299658], [4.218495, 1.452737, 4.030549], [4.218961, 1.443903, 12.14506], [4.219427, 1.435069, 20.259571], [1.305971, 4.062429, 4.083963], [1.306437, 4.053595, 12.198474], [1.306903, 4.044761, 20.312985], [4.066939, 4.213919, 4.043876], [4.067405, 4.205085, 12.158387], [4.067871, 4.196251, 20.272898], [5.491193, 0.004202, 6.028653], [5.491659, -0.004632, 14.143164], [2.798231, 2.742792, 6.070121], [2.798697, 2.733958, 14.184632], [2.799163, 2.725124, 22.299143], [-0.0, 0.0, -0.0], [5.524466, 5.515166, 8.114511], [5.524932, 5.506332, 16.229022], [2.762466, 2.753166, 8.114511], [2.762932, 2.744332, 16.229022], [5.524233, 5.519583, 4.057256], [5.524699, 5.510749, 12.171767], [5.525165, 5.501915, 20.286278], [2.762233, 2.757583, 4.057256], [2.762699, 2.748749, 12.171767], [2.763165, 2.739915, 20.286278], [2.759068, 5.514754, 2.089598], [2.759534, 5.50592, 10.204109], [2.76, 5.497086, 18.31862], [0.013864, 2.759696, 2.089193], [0.01433, 2.750862, 10.203704], [0.014796, 2.742028, 18.318215], [2.765398, 0.000412, 6.024913], [2.765864, 5.515578, 14.139424], [5.510602, 2.755469, 6.025319], [5.511068, 2.746635, 14.13983], [5.511534, 2.737801, 22.254341], [1.29272, 1.582156, 24.346254], [1.293817, 1.581671, 32.475357], [1.294914, 1.581186, 40.60446], [3.919012, 1.266837, 24.347901], [3.920109, 1.266352, 32.477004], [3.921206, 1.265867, 40.606107], [3.917456, 1.291252, 0.00072], [1.6081, 4.208334, 24.346462], [1.609197, 4.207849, 32.475565], [1.610294, 4.207364, 40.604668], [4.234391, 3.893014, 24.348108], [4.235488, 3.892529, 32.477211], [4.236585, 3.892044, 40.606314], [4.232835, 3.917429, 0.000927], [0.003377, 5.499626, 26.464044], [0.004474, 5.499141, 34.593147], [0.005571, 5.498656, 42.72225], [2.762283, 2.737301, 26.294869], [2.76338, 2.736816, 34.423972], [2.764477, 2.736331, 42.553075], [1.47294, 1.130772, 28.41266], [1.474037, 1.130287, 36.541763], [1.475134, 1.129802, 44.670866], [4.370648, 1.446091, 28.411013], [4.371745, 1.445606, 36.540116], [4.372842, 1.445121, 44.669219], [1.157561, 4.028594, 28.412452], [1.158658, 4.028109, 36.541555], [1.159755, 4.027624, 44.670658], [4.055269, 4.343914, 28.410805], [4.056366, 4.343429, 36.539908], [4.057463, 4.342944, 44.669011], [5.523735, 5.499544, 22.230318], [5.524832, 5.499059, 30.359421], [5.525929, 5.498574, 38.488524], [5.527026, 5.498089, 46.617627], [2.765926, 2.737384, 30.528596], [2.767023, 2.736899, 38.657699], [2.76812, 2.736414, 46.786802], [5.525556, 5.499585, 24.347181], [5.526653, 5.4991, 32.476284], [5.52775, 5.498615, 40.605387], [2.763556, 2.737585, 24.347181], [2.764653, 2.7371, 32.476284], [2.76575, 2.736615, 40.605387], [2.762, 2.762, -0.0], [5.526104, 5.499343, 28.411733], [5.527201, 5.498858, 36.540836], [5.528298, 5.498373, 44.669939], [2.764104, 2.737343, 28.411733], [2.765201, 2.736858, 36.540836], [2.766298, 2.736373, 44.669939], [2.763579, 5.49929, 26.379518], [2.764676, 5.498805, 34.508621], [2.765773, 5.49832, 42.637724], [5.526081, 2.737638, 26.379396], [5.527178, 2.737153, 34.508499], [0.004275, 2.736668, 42.637602], [2.763532, 5.49988, 22.314845], [2.764629, 5.499395, 30.443948], [2.765726, 5.49891, 38.573051], [2.766823, 5.498425, 46.702154], [5.526128, 2.737047, 30.444069], [5.527225, 2.736562, 38.573172], [5.528322, 2.736077, 46.702275]]}, "structure_after_relaxing_A": {"symbols": ["O", "O", "O", "O", "O", "O", "O", "O", "O", "O", "O", "O", "O", "O", "O", "O", "O", "O", "O", "O", "O", "O", "O", "O", "O", "O", "O", "O", "O", "O", "O", "O", "O", "Hf", "Hf", "Hf", "Ti", "Ti", "Ti", "Ti", "Ti", "Ti", "Ti", "Ti", "Pb", "Pb", "Pb", "Pb", "Pb", "Pb", "Pb", "Pb", "Pb", "Pb", "Pb", "O", "O", "O", "O", "O", "O", "O", "O", "O", "O", "O", "O", "O", "O", "O", "O", "O", "O", "O", "O", "O", "O", "O", "O", "O", "O", "O", "O", "O", "O", "O", "O", "O", "O", "O", "O", "O", "O", "O", "Zr", "Zr", "Zr", "Ge", "Ge", "Ge", "Ge", "Ge", "Ge", "Ge", "Zr", "Zr", "Zr", "Pb", "Pb", "Pb", "Pb", "Pb", "Pb", "Pb", "Pb", "Pb", "Pb", "Pb", "Pb", "Pb"], "cell": [[5.524, 0.0, 0.0], [0.0, 5.524, 0.0], [0.004847, -0.02587, 48.73449]], "positions": [[1.307237, 1.561462, 48.759312], [1.152584, 1.687698, 8.099439], [1.154813, 1.678126, 16.219914], [3.828004, 1.14337, 8.139681], [3.827971, 1.133986, 16.251701], [1.588064, 4.192751, 48.756382], [1.696928, 4.362961, 8.089341], [1.696911, 4.352233, 16.212476], [4.372349, 3.818634, 8.129583], [4.373153, 3.809146, 16.243982], [0.01344, 5.522035, 2.084822], [0.033739, 5.50213, 10.200369], [0.021652, 5.499666, 18.318969], [2.740188, 2.771752, 2.024897], [2.726701, 2.763539, 10.158901], [2.741399, 2.749088, 18.28573], [1.47925, 1.282781, 4.052998], [1.457993, 1.292413, 12.185147], [1.486179, 1.259763, 20.304684], [4.239755, 1.479374, 4.028844], [4.218961, 1.443903, 12.14506], [4.245119, 1.460893, 20.285227], [1.283861, 4.043445, 4.060635], [1.306437, 4.053595, 12.198474], [1.283456, 4.018887, 20.310578], [4.043252, 4.238938, 4.036622], [4.067405, 4.205085, 12.158387], [4.044102, 4.221262, 20.290813], [5.499219, 0.000864, 6.023957], [5.491659, -0.004632, 14.143164], [2.792135, 2.745003, 6.057204], [2.798697, 2.733958, 14.184632], [2.781603, 2.735078, 22.316474], [-0.001088, -0.003354, -0.003685], [5.524466, 5.515166, 8.114511], [5.525096, 5.506717, 16.232483], [2.762466, 2.753166, 8.114511], [2.764366, 2.744073, 16.234505], [5.527363, 5.511978, 4.041743], [5.524699, 5.510749, 12.171767], [5.520112, 5.505005, 20.298357], [2.768125, 2.748933, 4.040984], [2.762699, 2.748749, 12.171767], [2.757036, 2.743035, 20.305284], [2.765793, 5.503255, 2.077632], [2.759534, 5.50592, 10.204109], [2.760563, 5.501953, 18.321256], [0.014356, 2.749309, 2.077397], [0.01433, 2.750862, 10.203704], [0.009079, 2.742504, 18.321083], [2.763651, 8.6e-05, 6.020554], [2.765864, 5.515578, 14.139424], [5.512873, 2.757418, 6.021053], [5.511068, 2.746635, 14.13983], [5.513662, 2.74082, 22.261522], [1.304345, 1.577179, 24.314026], [1.293817, 1.581671, 32.475357], [1.295218, 1.581551, 40.611157], [3.9259, 1.278252, 24.326815], [3.920109, 1.266352, 32.477004], [3.921087, 1.266253, 40.614275], [3.940229, 1.309201, 0.039192], [1.603573, 4.200609, 24.311844], [1.609197, 4.207849, 32.475565], [1.610759, 4.20778, 40.609762], [4.226678, 3.899505, 24.324863], [4.235488, 3.892529, 32.477211], [4.236746, 3.891872, 40.612904], [4.21167, 3.944238, 0.03662], [0.00851, 5.498055, 26.462899], [0.004474, 5.499141, 34.593147], [0.008279, 5.494687, 42.733671], [2.756572, 2.741558, 26.279444], [2.76338, 2.736816, 34.423972], [2.761925, 2.740962, 42.56817], [1.481272, 1.122885, 28.405633], [1.474037, 1.130287, 36.541763], [1.478925, 1.125022, 44.690387], [4.378951, 1.454368, 28.399872], [4.371745, 1.445606, 36.540116], [4.380618, 1.451212, 44.683175], [1.149111, 4.020697, 28.406822], [1.158658, 4.028109, 36.541555], [1.155321, 4.023754, 44.695419], [4.047595, 4.352727, 28.401079], [4.056366, 4.343429, 36.539908], [4.051465, 4.350236, 44.688303], [5.514781, 5.505955, 22.250497], [5.52312, 5.500822, 30.355053], [5.525929, 5.498574, 38.488524], [5.521764, 5.508723, 46.638808], [2.766731, 2.73682, 30.522446], [2.767023, 2.736899, 38.657699], [2.771175, 2.739601, 46.812463], [5.525777, 5.50173, 24.355352], [5.526653, 5.4991, 32.476284], [5.527492, 5.499193, 40.611136], [2.764041, 2.739558, 24.309771], [2.764653, 2.7371, 32.476284], [2.765862, 2.736978, 40.613364], [2.761441, 2.759428, 0.042003], [5.526635, 5.499826, 28.409749], [5.527201, 5.498858, 36.540836], [5.528278, 5.497018, 44.684396], [2.76415, 2.73792, 28.398852], [2.765201, 2.736858, 36.540836], [2.768218, 2.732767, 44.693176], [2.763227, 5.499813, 26.363117], [2.764676, 5.498805, 34.508621], [2.765201, 5.493914, 42.650755], [5.527454, 2.74, 26.363189], [5.527178, 2.737153, 34.508499], [0.007417, 2.737697, 42.650788], [2.760336, 5.507159, 22.261135], [2.765492, 5.499718, 30.440023], [2.765726, 5.49891, 38.573051], [2.769069, 5.482375, 46.732167], [5.526439, 2.736609, 30.439954], [5.527225, 2.736562, 38.573172], [5.533184, 2.720491, 46.73197]]}}, "run_times": ["r²SCAN relaxation of a strained layer in the DFT code, 4 runs (20 atoms): 53 to 107 s each on 16 vCPUs (AMD EPYC, Intel Xeon).", "r²SCAN bands and permittivity of a strained layer in the DFT code, 2 runs (20 atoms): 134 to 166 s each on 16 vCPUs (AMD EPYC, Intel Xeon).", "r²SCAN, HSE06, dielectric-dependent hybrid and spin–orbit levels of a strained layer in the DFT code, 2 runs (20 atoms): 195 to 380 s each on 16 vCPUs (AMD EPYC, Intel Xeon).", "r²SCAN relaxation of the superlattice (120 atoms): 267 s on 16 vCPUs (Intel Xeon)."]}